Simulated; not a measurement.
{"formula": "Ni2PdO4", "space_group": "Cmmm", "property": "refractive index and optical absorption", "method": {"name": "r²SCAN+U by independent particles, moved to HSE06's gap, without excitons, local fields, phonons or spin–orbit coupling", "program": "dft", "known_error": "We have no test on magnets, and in our tests on 54 other crystals with direct gaps over 1.2 eV, it missed the refractive index measured below the gap by 3% on average."}, "notes": ["In a magnet one shift for all transitions is crude, and those within an ion's own shell, which colour many such crystals, are missing.", "The onsets share the error of HSE06's gap. In our tests on 44 magnetic insulators of 3d metals, HSE06 missed the measured gap, mostly an edge of absorption, by 0.7 eV on average, and was usually too wide.", "Coordinates of k are in the reciprocal axes of the conventional cell.", "The remaining notes are on the crystal's structure and ground state.", "In our tests on oxides of divalent Mn or Ni, the gap in r²SCAN with a U was mostly too narrow, by up to 1.8 eV.", "r²SCAN+U can choose the wrong magnetic order, or give one to a crystal that really has none."], "values": {"refractive_index_at_long_wavelengths": 2.41, "electronic_permittivity": 5.81, "refractive_index_at_589_nm": 2.54, "refractive_index_at_589_nm_by_polarisation": {"along a": 2.42, "along b": 2.51, "along c": 2.68}, "birefringence_at_long_wavelengths": 0.224, "birefringence_at_589_nm": 0.259, "abbe_number": 14, "onset_of_direct_absorption_at_1_per_μm_eV": 3.59, "onset_above_band_gap_eV": 0.59, "onset_of_direct_absorption_at_10_per_μm_eV": 3.73, "direct_absorption_at_589_nm_per_μm": 0, "efficiency_of_an_ideal_solar_cell_0.5_μm_thick_by_direct_absorption_percent": 0.8}, "structure": {"cell": {"a": 5.885, "b": 8.462, "c": 2.998}, "sites": [["Ni", "4e", 0.25, 0.25, 0], ["Pd", "2c", 0.5, 0, 0.5], ["O", "4g", 0.2756, 0, 0], ["O", "4j", 0, 0.2643, 0.5]], "relaxed_in": "r²SCAN+U (U = 2.4 eV on Ni)", "starting_structure": "a calculated one from the Alexandria database"}, "ground_state": {"method": "r²SCAN+U", "program": "dft", "energy_above_hull_meV_per_atom": 13, "magnetic_order": "antiferromagnetic"}, "notes_on_the_results": {"notes": ["Every transition is moved up by 1.20 eV, which makes the least direct gap 3.32 eV, as in HSE06. The band gap in HSE06 is 3.00 eV, and without phonons nothing is absorbed between the two.", "The transition across r²SCAN+U's least direct gap, at the zone-boundary point k = (0, 1, 0), is forbidden or nearly so: its Kane energy 2|p|²/m is under 0.01 eV. The first transition at that point whose mean Kane energy is 1 eV or more lies 0.86 eV higher.", "The polarisations' onsets lie close together: their spread, from where one reaches 1 per μm to where all do, is 0.05 eV.", "Up to 10 eV, the mean ε₂, smoothed, has a peak of 11 at 5.6 eV.", "Sunlight (AM1.5G) offers 1.9 mA/cm² above the band gap of 3.00 eV, of which a film 500 nm thick on a mirror, with no reflection at its front, absorbs 0.3 by direct transitions. With only the radiative loss of a perfect absorber with that gap, a film's efficiency would be 0.8%. With so indirect a gap a real film also absorbs with a phonon's help, as silicon does, and could be far more efficient."]}, "run_times": {"this_property": ["HSE06 single point with band energies (7 atoms, 96 k-points, bands at 3 k-points, spin-polarised): 20 s on 16 vCPUs (AMD EPYC).", "r²SCAN+U single point with independent-particle optics, 2 runs (7 atoms, 540 k-points, spin-polarised): 66 s (1 k-point for the optics, 26 empty bands) and 12 min (34 empty bands) on 4 vCPUs (AMD EPYC).", "Together these used 57 vCPU-minutes."]}}